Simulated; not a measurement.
{"formula": "CoPt2Se6", "space_group": "C2/m", "property": "optical response and colour of a metal", "method": {"name": "r²SCAN+rVV10", "program": "dft", "known_error": "In our tests on 21 metals, its reflectance near 633 nm missed the measured one by 4 percentage points in the median, but by 19 to 28 in copper, TiN and AuAl₂, and in an earlier test by 38 in VN."}, "notes": ["The spectrum is that of independent particles, without local fields or spin–orbit coupling. The free electrons' damping isn't calculated, but taken as 0.1 eV. The transitions between bands are smeared by 0.1 eV, and their lifetimes, which would smooth peaks and dips, are left out.", "A reflectance is a flat surface's at normal incidence, and the colour is that of its mirror reflection in daylight. They and ε are means over polarisations. The film is free-standing and has that mean ε, and the sunlight is AM1.5G. The sphere is far smaller than the wavelength, and a value for a range is a mean over photon energy. The dip is the lowest clear local minimum from 390 to 750 nm, and its place is only rough.", "Local fields would change ε most for light polarised perpendicular to its layers.", "The lowest plasmon is taken as the first energy at which ε₁ rises through zero with an ε₂ under 2, or under 5 if that zero is sharp. The strongest peak of energy loss can lie far higher. Over 8 eV ε₁ often grazes zero, so the plasmon can be many eV wide, and another zero could have counted. Its energy hasn't been tested against measurement."], "values": {"unscreened_plasma_energy_of_free_electrons_eV": 2.2, "least_unscreened_plasma_energy_over_polarisations_eV": 1.49, "polarisation_of_plasmon_and_onset": "in the direction in which the crystal conducts best", "lowest_plasmon_eV": 20.91, "interband_onset_eV": null, "reflectance_percent": {"450 nm": 45, "550 nm": 44, "633 nm": 42, "650 nm": 41}, "permittivity_at_633_nm": {"ε1": 13, "ε2": 13}, "dip_in_reflectance": {"wavelength_nm": 670, "reflectance_percent": 41}, "interband_ε2": {"0.5 eV": 23, "0.75 eV": 11, "1 eV": 11, "1.25 eV": 12, "1.5 eV": 15, "2 eV": 14, "3 eV": 15, "5 eV": 4.4}, "colour_CIELAB": {"L*": 72, "a*": -2, "b*": -2, "C*": 3}, "sunlight_absorbed_by_an_opaque_piece_percent": 56, "daylight_through_a_10_nm_film_percent": 26, "width_of_hyperbolic_range_eV": 0.0, "absorption_of_a_small_sphere_in_water_um2_per_um3": {"400 to 700 nm": 12, "700 to 1350 nm": 4.5}, "mean_interband_ε2_from_800_to_2500_nm": 13}, "structure": {"cell": {"a": 11.112, "b": 3.645, "c": 10.197, "beta": 114.15}, "sites": [["Co", "2a", 0, 0, 0], ["Pt", "4i", 0.3371, 0, 0.6711], ["Se", "4i", 0.0035, 0, 0.7695], ["Se", "4i", 0.331, 0, 0.4217], ["Se", "4i", 0.3477, 0, 0.9195]], "relaxed_in": "r²SCAN+rVV10", "starting_structure": "a calculated one from the Alexandria database"}, "ground_state": {"method": "r²SCAN+rVV10", "program": "dft", "energy_above_hull_meV_per_atom": 49, "magnetic_order": "none"}, "notes_on_the_results": {"notes": ["The free electrons' plasma energy is 2.20 eV (2.7 along b, 2.2 at 41° from c and 1.5 at 16° from a). The plasmon is given for light polarised in the direction in which the crystal conducts best. That polarisation's ε₁ first rises through zero at 0.86 eV, but with an ε₂ of 5.9 that is too damped to count as a plasmon. The lowest zero that is sharp, or has little loss, is the plasmon at 20.91 eV.", "Up to 8 eV, the mean ε₂ of the transitions between bands has local peaks of 15 at 1.5 eV, 18 at 2.4 eV and 7.0 at 6.3 eV. For light polarised in the direction in which the crystal conducts best, the ε₂ of the transitions between bands is already over 1 at 0.3 eV, the lowest energy that is looked at, so no onset is given. A clear window, in which it stays under 1 just above the plasmon, is looked for only where the plasmon lies under 5 eV.", "At 633 nm, by axis, ε is 4.2 + 8.3i at 3° from a, 17 + 14i along b and 18 + 17i nearly perpendicular to the ab plane. Depending on the polarisation, the reflectance runs from 33 to 47%, a contrast of 15 points by the unrounded values.", "Between 0.5 and 5 eV, a small sphere of it in water absorbs with its most prominent peak at 4.72 eV, where its cross-section for each volume is 66 μm² per μm³ and ε is −1.4 + 4.7i for the polarisation that absorbs most. The sphere's plasmon needs ε₁ near −3.5 and a small ε₂.", "From 2.94 eV to 5.09 eV, ε₁ is negative for one polarisation and positive for another, and that is the widest of several such stretches. But to count as hyperbolic it has to be larger in size than ε₂ in both, and no such range is 0.05 eV wide. Within that stretch it comes nearest at 4.34 eV, where ε is −2.7 + 6.8i along b and 2.1 + 5.2i at 18° from a."]}, "run_times": {"this_property": ["r²SCAN+rVV10 single point with independent-particle optics (9 atoms, 384 k-points, 144 bands, k·p interpolation between the k-points): 61 s on 16 vCPUs (AMD EPYC)."]}}